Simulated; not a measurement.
{"material": "amorphous Al₀.₆Si₀.₄N₁.₁₃ on Si", "family": "amorphous insulators on silicon, germanium and other cubic channels", "design": {"channel": "Si", "host": "Al", "guest": "Si", "share": 0.4, "nitrogen": 1}, "what": "one periodic stack of amorphous Al₀.₆Si₀.₄N₁.₁₃ and Si(001), with two interfaces", "formula": "Al46N98Si119", "method": "A stack is periodic, with two abrupt interfaces on Si(001), and has no native oxide, interlayer, hydrogen or fixed charge. The insulator has just enough extra anions to take the electrons of the faces' cut bonds. The insulator was melted and quenched between the faces by the learned potential PET-MAD, with every mass set to 25 u, under restraints that keep the channel whole, its back bonds free of anions, the anions apart and the film unpolarised. Then r²SCAN relaxed it for up to about eight steps at one k-point, with the channel's inner planes held, and lined up the two sides by the potentials at their atoms. The insulator's edges are medians over 6 cells of the glass alone, which PET-MAD quenched and r²SCAN relaxed. They are from PBE0 with 1/ε∞ of exact exchange, in one snapshot of PET-MAD's zero-point and 300 K vibrations. The channel's edges are HSE06's at r²SCAN's lattice, with the valence edge raised as spin–orbit coupling raises r²SCAN's. The code is our DFT code, but for the channel's lattice and spin–orbit shift and the glass's ε∞, which are VASP's.", "check_against_measurements": {"summary": "This method failed its check, against internal photoemission from one group on 12 channels and photoemission from seven groups on silicon. Between channels, a change in the insulator's conduction edge over the channel's valence edge was 0.68 eV off (root mean square), where 0.5 was allowed and predicting no change gives 0.70. A change of insulator was 0.69 eV off for electrons, against 0.64, and 0.87 for holes, against 0.92. Without silica, both were about twice as far off as predicting no change. Against internal photoemission, the conduction edges of insulators other than silica lay 0.5 eV too low on silicon, on average, and 0.5 eV too high on germanium. Barriers for holes were 0.7 eV too high on average, and Al₂O₃'s and HfO₂'s on silicon 0.9 to 2.3 eV too high. Nine of the alloy channels weren't compared, SiGe among them. The channel's gap, which the barrier for electrons subtracts, is unchecked, as are the density, the permittivity and the bonds.", "properties": {}}, "caveats": ["The potential feels no long-range field, and it sets where the ions near the interface end up, and so the interface's dipole. Melting eight pairs again in r²SCAN moved their mean barriers by up to 0.7 eV, and the standard errors leave that out.", "A stack has a gap if r²SCAN gives it over 0.3 eV at its one k-point. The others are averaged in, and the mean is unsound if they are the majority.", "By our own rule, a cell is partly crystallised if its cations' strongest Bragg peak is over half a perfect crystal's. Glassy ones have 0.15 to 0.4 of it, and some lie between.", "The hybrid's gaps of these glasses can miss those of real films by about 2 eV either way. Silica's is 9.9 eV against a measured 8.9 (Afanas'ev and Stesmans, 2000)."], "why_null": "On silicon, melts by this potential put the conduction edges of Al₂O₃, AlN and ZrO₂ 0.9 to 1.7 eV below those from internal photoemission, so such melts' barriers are left null where the cations are mostly Al or mostly Zr.", "against_photoemission": "This very pair wasn't compared. In the check's AlN on Si, the insulator's conduction edge over the channel's valence edge is 1.70 eV below one group's measured value, and the barrier for holes is 0.53 eV below what follows from that group's gap of the insulator. This design may miss by another amount.", "this_stack": {"electron_barrier_ev": null, "hole_barrier_ev": null, "r2scan_gap_at_one_k_point_ev": 0.039}, "mean_of_all_stacks": {"electron_barrier_ev": null, "hole_barrier_ev": null, "percent_with_a_gap": 30.0}, "partly_crystallised": false, "strongest_bragg_peak_of_the_cations": 0.148, "mean_atom_of_the_channel_faces": {"bonds_to_insulator_anions": 2.0, "bonds_to_insulator_cations": 0.5, "bonds_along_the_face": 0.0, "share_with_under_four_bonds": 0.0}, "largest_force_left_ev_angstrom": 0.068, "quench_ps": 13.8, "structure_from_learned_potential": {"lattice_angstrom": [[10.88, 0.0, 0.0], [0.0, 10.88, 0.0], [0.0, 0.0, 32.241]], "sites_fractional": [["Si", 0.9548, 0.9774, 0.4302], ["Si", 0.3059, 0.2453, 0.4285], ["Si", 0.0105, 0.4857, 0.4199], ["Si", 0.263, 0.7534, 0.4266], ["Si", 0.4771, 0.962, 0.425], ["Si", 0.7861, 0.2889, 0.4154], ["Si", 0.4993, 0.4646, 0.4205], ["Si", 0.768, 0.7616, 0.4237], ["Si", 0.1435, 0.3557, 0.3835], ["Si", 0.3805, 0.1071, 0.3789], ["Si", 0.1172, 0.8748, 0.3873], ["Si", 0.3738, 0.6129, 0.3836], ["Si", 0.6332, 0.3762, 0.3725], ["Si", 0.877, 0.1197, 0.379], ["Si", 0.626, 0.8687, 0.3815], ["Si", 0.8908, 0.6294, 0.38], ["Si", 0.0068, 0.2458, 0.3385], ["Si", 0.2413, 0.995, 0.3394], ["Si", 0.0062, 0.7573, 0.3381], ["Si", 0.2497, 0.4944, 0.3392], ["Si", 0.4997, 0.2432, 0.3369], ["Si", 0.7454, 0.9998, 0.3379], ["Si", 0.4974, 0.7436, 0.3399], ["Si", 0.7584, 0.5092, 0.3363], ["Si", 0.125, 0.125, 0.2953], ["Si", 0.375, 0.375, 0.2953], ["Si", 0.125, 0.625, 0.2953], ["Si", 0.375, 0.875, 0.2953], ["Si", 0.625, 0.125, 0.2953], ["Si", 0.875, 0.375, 0.2953], ["Si", 0.625, 0.625, 0.2953], ["Si", 0.875, 0.875, 0.2953], ["Si", 0.0, 0.0, 0.2531], ["Si", 0.25, 0.25, 0.2531], ["Si", 0.0, 0.5, 0.2531], ["Si", 0.25, 0.75, 0.2531], ["Si", 0.5, 0.0, 0.2531], ["Si", 0.75, 0.25, 0.2531], ["Si", 0.5, 0.5, 0.2531], ["Si", 0.75, 0.75, 0.2531], ["Si", 0.125, 0.375, 0.2109], ["Si", 0.375, 0.125, 0.2109], ["Si", 0.125, 0.875, 0.2109], ["Si", 0.375, 0.625, 0.2109], ["Si", 0.625, 0.375, 0.2109], ["Si", 0.875, 0.125, 0.2109], ["Si", 0.625, 0.875, 0.2109], ["Si", 0.875, 0.625, 0.2109], ["Si", 0.0, 0.25, 0.1687], ["Si", 0.25, 0.0, 0.1687], ["Si", 0.0, 0.75, 0.1687], ["Si", 0.25, 0.5, 0.1687], ["Si", 0.5, 0.25, 0.1687], ["Si", 0.75, 0.0, 0.1687], ["Si", 0.5, 0.75, 0.1687], ["Si", 0.75, 0.5, 0.1687], ["Si", 0.125, 0.125, 0.1265], ["Si", 0.375, 0.375, 0.1265], ["Si", 0.125, 0.625, 0.1265], ["Si", 0.375, 0.875, 0.1265], ["Si", 0.625, 0.125, 0.1265], ["Si", 0.875, 0.375, 0.1265], ["Si", 0.625, 0.625, 0.1265], ["Si", 0.875, 0.875, 0.1265], ["Si", 0.9935, 0.0006, 0.0839], ["Si", 0.2481, 0.252, 0.0832], ["Si", 0.9956, 0.5018, 0.0836], ["Si", 0.2532, 0.7526, 0.0836], ["Si", 0.4855, 0.0124, 0.0845], ["Si", 0.7477, 0.2556, 0.083], ["Si", 0.4936, 0.5072, 0.0839], ["Si", 0.7422, 0.7607, 0.0829], ["Si", 0.1202, 0.3742, 0.0418], ["Si", 0.3682, 0.1345, 0.0368], ["Si", 0.1305, 0.8835, 0.0439], ["Si", 0.373, 0.6299, 0.0379], ["Si", 0.6276, 0.3961, 0.0424], ["Si", 0.8586, 0.117, 0.0405], ["Si", 0.6037, 0.89, 0.043], ["Si", 0.8736, 0.635, 0.0427], ["Si", 0.0088, 0.2231, 0.0029], ["Si", 0.2228, 0.0197, 0.9923], ["Si", 0.0232, 0.7392, 0.0029], ["Si", 0.2246, 0.5197, 0.9988], ["Si", 0.5182, 0.2586, 0.9998], ["Si", 0.6936, 0.0294, 0.9946], ["Si", 0.5076, 0.7537, 0.9945], ["Si", 0.7258, 0.5499, 0.9972], ["N", 0.8474, 0.7587, 0.5473], ["Si", 0.6899, 0.6952, 0.7359], ["Si", 0.446, 0.8437, 0.8214], ["Al", 0.1655, 0.0091, 0.8093], ["N", 0.3343, 0.2789, 0.6565], ["N", 0.2771, 0.6182, 0.8499], ["N", 0.2027, 0.6166, 0.7606], ["Al", 0.4792, 0.7626, 0.5837], ["N", 0.7473, 0.8392, 0.7284], ["N", 0.0241, 0.217, 0.7478], ["Si", 0.9041, 0.8381, 0.7138], ["Si", 0.2909, 0.1541, 0.6889], ["N", 0.9999, 0.7619, 0.7502], ["Al", 0.1062, 0.1646, 0.4909], ["N", 0.7675, 0.0907, 0.5293], ["N", 0.1607, 0.8951, 0.638], ["N", 0.1237, 0.1414, 0.6822], ["N", 0.1136, 0.6233, 0.9844], ["Si", 0.2134, 0.7634, 0.859], ["N", 0.5922, 0.5257, 0.552], ["Al", 0.7091, 0.3942, 0.5462], ["Al", 0.9879, 0.2638, 0.58], ["N", 0.1449, 0.3965, 0.6963], ["N", 0.8885, 0.3477, 0.6792], ["N", 0.6588, 0.8746, 0.5272], ["N", 0.8759, 0.4124, 0.4385], ["Si", 0.3151, 0.893, 0.6511], ["N", 0.5067, 0.0483, 0.4684], ["Al", 0.1053, 0.8827, 0.9303], ["N", 0.3822, 0.5086, 0.6956], ["Si", 0.0598, 0.0671, 0.728], ["N", 0.8162, 0.3049, 0.5851], ["Al", 0.0892, 0.4907, 0.6534], ["Al", 0.3336, 0.0083, 0.5725], ["N", 0.8523, 0.8698, 0.4533], ["Al", 0.107, 0.0555, 0.6269], ["Si", 0.0348, 0.158, 0.9293], ["Al", 0.5804, 0.4899, 0.7013], ["Al", 0.9414, 0.6564, 0.8894], ["Al", 0.9517, 0.7913, 0.8069], ["N", 0.9875, 0.0826, 0.4663], ["Al", 0.869, 0.9024, 0.9311], ["Si", 0.7019, 0.0156, 0.8143], ["N", 0.727, 0.9311, 0.9561], ["Al", 0.1739, 0.7941, 0.7709], ["Si", 0.544, 0.1905, 0.9235], ["Si", 0.0385, 0.2841, 0.7001], ["N", 0.5915, 0.2892, 0.5278], ["N", 0.552, 0.9602, 0.8206], ["Si", 0.1597, 0.5903, 0.5028], ["N", 0.4922, 0.2395, 0.8032], ["Si", 0.5007, 0.2291, 0.5631], ["N", 0.0784, 0.5086, 0.4673], ["N", 0.8601, 0.3377, 0.8797], ["N", 0.4178, 0.9045, 0.61], ["N", 0.1029, 0.2514, 0.8927], ["N", 0.7158, 0.0918, 0.6768], ["N", 0.1114, 0.737, 0.8991], ["Al", 0.3301, 0.6232, 0.6512], ["Si", 0.888, 0.6058, 0.5564], ["Al", 0.4595, 0.0897, 0.8416], ["N", 0.7136, 0.6288, 0.7859], ["Al", 0.7938, 0.126, 0.5818], ["N", 0.5344, 0.642, 0.7399], ["N", 0.172, 0.6117, 0.6239], ["N", 0.6245, 0.431, 0.6451], ["N", 0.172, 0.9727, 0.7502], ["Si", 0.7451, 0.2685, 0.8555], ["N", 0.4356, 0.6123, 0.6089], ["N", 0.4495, 0.0972, 0.5426], ["N", 0.481, 0.3276, 0.9516], ["Si", 0.3708, 0.0649, 0.4966], ["Al", 0.3972, 0.927, 0.9162], ["Si", 0.6378, 0.2623, 0.7747], ["Al", 0.2631, 0.5077, 0.8052], ["N", 0.2251, 0.7131, 0.4782], ["N", 0.2274, 0.1312, 0.5946], ["N", 0.9074, 0.8172, 0.6589], ["N", 0.82, 0.8998, 0.8213], ["Al", 0.499, 0.3596, 0.8458], ["Al", 0.3276, 0.9198, 0.7297], ["Al", 0.8568, 0.9982, 0.6477], ["N", 0.72, 0.3547, 0.8103], ["N", 0.6307, 0.3384, 0.7273], ["Al", 0.4153, 0.5108, 0.5605], ["N", 0.1113, 0.1234, 0.9769], ["N", 0.9832, 0.0143, 0.906], ["N", 0.3431, 0.859, 0.8636], ["N", 0.6553, 0.7387, 0.6086], ["Al", 0.1412, 0.5842, 0.9282], ["Al", 0.0711, 0.7496, 0.6482], ["N", 0.5031, 0.817, 0.9442], ["N", 0.7502, 0.4711, 0.9528], ["N", 0.2654, 0.1656, 0.4742], ["N", 0.593, 0.4896, 0.4637], ["Al", 0.6029, 0.5726, 0.6065], ["N", 0.3824, 0.8462, 0.4449], ["N", 0.9257, 0.9958, 0.7142], ["Si", 0.2993, 0.3762, 0.6999], ["Al", 0.7497, 0.0155, 0.7273], ["Al", 0.9693, 0.418, 0.4991], ["Si", 0.7825, 0.813, 0.5004], ["Si", 0.6638, 0.7909, 0.9415], ["N", 0.5339, 0.7104, 0.8344], ["N", 0.0034, 0.2657, 0.5214], ["Si", 0.3372, 0.2324, 0.785], ["N", 0.8516, 0.5665, 0.6086], ["N", 0.4879, 0.5253, 0.9003], ["N", 0.9521, 0.1066, 0.6112], ["Al", 0.7448, 0.7471, 0.8432], ["N", 0.9384, 0.2572, 0.9571], ["N", 0.608, 0.15, 0.973], ["N", 0.7769, 0.7583, 0.9023], ["Al", 0.3642, 0.6651, 0.7316], ["N", 0.1231, 0.3762, 0.6027], ["Al", 0.5749, 0.3024, 0.473], ["Si", 0.3442, 0.8073, 0.4978], ["N", 0.4662, 0.0798, 0.8992], ["N", 0.2948, 0.9411, 0.52], ["N", 0.0391, 0.115, 0.8196], ["Al", 0.6156, 0.0385, 0.5145], ["Si", 0.1542, 0.5259, 0.5776], ["N", 0.7194, 0.6908, 0.4711], ["Si", 0.7273, 0.841, 0.5743], ["N", 0.0085, 0.4997, 0.9045], ["N", 0.8283, 0.4954, 0.5198], ["N", 0.455, 0.5005, 0.8123], ["Al", 0.8023, 0.4116, 0.6276], ["N", 0.6966, 0.1099, 0.7696], ["Si", 0.053, 0.2637, 0.7992], ["Al", 0.9164, 0.0451, 0.8516], ["Al", 0.7306, 0.2578, 0.6906], ["Si", 0.0089, 0.3633, 0.8688], ["N", 0.6167, 0.2946, 0.8874], ["N", 0.3254, 0.7687, 0.6865], ["N", 0.2597, 0.5234, 0.5385], ["N", 0.0426, 0.5821, 0.5454], ["N", 0.7387, 0.6012, 0.6953], ["Al", 0.6137, 0.4337, 0.9238], ["N", 0.2996, 0.1118, 0.8203], ["N", 0.3578, 0.3348, 0.8771], ["N", 0.1181, 0.8404, 0.8227], ["Al", 0.8838, 0.3961, 0.9325], ["N", 0.9799, 0.8292, 0.9638], ["Si", 0.4335, 0.5999, 0.8578], ["N", 0.4282, 0.3359, 0.4412], ["Al", 0.8547, 0.1642, 0.4911], ["N", 0.7601, 0.1133, 0.8515], ["N", 0.2656, 0.4825, 0.9485], ["N", 0.9466, 0.5001, 0.7591], ["N", 0.4476, 0.7225, 0.5262], ["N", 0.2557, 0.9397, 0.9483], ["Al", 0.8767, 0.505, 0.7075], ["N", 0.7358, 0.9704, 0.6061], ["N", 0.0144, 0.6057, 0.6873], ["Si", 0.5585, 0.6071, 0.792], ["Al", 0.4958, 0.3195, 0.6333], ["Al", 0.7613, 0.5208, 0.4665], ["N", 0.895, 0.6517, 0.8355], ["N", 0.6452, 0.6783, 0.9816], ["Al", 0.791, 0.6921, 0.6451], ["Si", 0.377, 0.4155, 0.9209], ["N", 0.3265, 0.2443, 0.7319], ["N", 0.7264, 0.2328, 0.4592], ["N", 0.3608, 0.0163, 0.6847], ["Al", 0.2359, 0.2404, 0.8588], ["N", 0.217, 0.3336, 0.8038], ["Si", 0.0507, 0.6053, 0.7404], ["Si", 0.2617, 0.2803, 0.6052], ["N", 0.5642, 0.1835, 0.6101], ["Al", 0.8334, 0.5134, 0.8016], ["Al", 0.6018, 0.0395, 0.6338], ["N", 0.3602, 0.8176, 0.7742], ["Al", 0.5741, 0.6253, 0.504], ["N", 0.3958, 0.3431, 0.5828]]}, "structure_after_r2scan": {"lattice_angstrom": [[10.88, 0.0, 0.0], [0.0, 10.88, 0.0], [0.0, 0.0, 32.241]], "sites_fractional": [["Si", 0.9535, 0.9757, 0.4308], ["Si", 0.3056, 0.2444, 0.4291], ["Si", 0.0115, 0.4841, 0.4202], ["Si", 0.2602, 0.7512, 0.4261], ["Si", 0.4761, 0.9597, 0.425], ["Si", 0.7858, 0.2877, 0.4164], ["Si", 0.4998, 0.4632, 0.4212], ["Si", 0.7681, 0.7592, 0.4247], ["Si", 0.1444, 0.3534, 0.384], ["Si", 0.3804, 0.1065, 0.3792], ["Si", 0.1153, 0.8737, 0.387], ["Si", 0.3739, 0.6111, 0.3835], ["Si", 0.6339, 0.375, 0.3727], ["Si", 0.8753, 0.1188, 0.3792], ["Si", 0.6263, 0.8662, 0.3822], ["Si", 0.8903, 0.6278, 0.3807], ["Si", 0.0057, 0.2445, 0.3392], ["Si", 0.2414, 0.9951, 0.3395], ["Si", 0.0044, 0.7561, 0.3381], ["Si", 0.2489, 0.4929, 0.3392], ["Si", 0.4996, 0.2431, 0.3372], ["Si", 0.7445, 0.9987, 0.3382], ["Si", 0.4969, 0.7433, 0.3398], ["Si", 0.758, 0.5086, 0.3365], ["Si", 0.125, 0.125, 0.2953], ["Si", 0.375, 0.375, 0.2953], ["Si", 0.125, 0.625, 0.2953], ["Si", 0.375, 0.875, 0.2953], ["Si", 0.625, 0.125, 0.2953], ["Si", 0.875, 0.375, 0.2953], ["Si", 0.625, 0.625, 0.2953], ["Si", 0.875, 0.875, 0.2953], ["Si", 0.0, 0.0, 0.2531], ["Si", 0.25, 0.25, 0.2531], ["Si", 0.0, 0.5, 0.2531], ["Si", 0.25, 0.75, 0.2531], ["Si", 0.5, 0.0, 0.2531], ["Si", 0.75, 0.25, 0.2531], ["Si", 0.5, 0.5, 0.2531], ["Si", 0.75, 0.75, 0.2531], ["Si", 0.125, 0.375, 0.2109], ["Si", 0.375, 0.125, 0.2109], ["Si", 0.125, 0.875, 0.2109], ["Si", 0.375, 0.625, 0.2109], ["Si", 0.625, 0.375, 0.2109], ["Si", 0.875, 0.125, 0.2109], ["Si", 0.625, 0.875, 0.2109], ["Si", 0.875, 0.625, 0.2109], ["Si", 0.0, 0.25, 0.1687], ["Si", 0.25, 0.0, 0.1687], ["Si", 0.0, 0.75, 0.1687], ["Si", 0.25, 0.5, 0.1687], ["Si", 0.5, 0.25, 0.1687], ["Si", 0.75, 0.0, 0.1687], ["Si", 0.5, 0.75, 0.1687], ["Si", 0.75, 0.5, 0.1687], ["Si", 0.125, 0.125, 0.1265], ["Si", 0.375, 0.375, 0.1265], ["Si", 0.125, 0.625, 0.1265], ["Si", 0.375, 0.875, 0.1265], ["Si", 0.625, 0.125, 0.1265], ["Si", 0.875, 0.375, 0.1265], ["Si", 0.625, 0.625, 0.1265], ["Si", 0.875, 0.875, 0.1265], ["Si", 0.9929, 0.0015, 0.0841], ["Si", 0.2473, 0.2527, 0.0833], ["Si", 0.9962, 0.5023, 0.0838], ["Si", 0.2522, 0.7532, 0.0839], ["Si", 0.4863, 0.0122, 0.0847], ["Si", 0.7477, 0.256, 0.0832], ["Si", 0.4944, 0.507, 0.0841], ["Si", 0.7424, 0.7607, 0.0832], ["Si", 0.1201, 0.3749, 0.0414], ["Si", 0.3695, 0.1355, 0.0369], ["Si", 0.1323, 0.8866, 0.0442], ["Si", 0.3748, 0.6315, 0.0384], ["Si", 0.6291, 0.3973, 0.0423], ["Si", 0.8594, 0.1181, 0.0404], ["Si", 0.6054, 0.8902, 0.0431], ["Si", 0.8755, 0.6362, 0.0428], ["Si", 0.0095, 0.224, 0.0032], ["Si", 0.2259, 0.0216, 0.9928], ["Si", 0.0263, 0.7404, 0.0038], ["Si", 0.2277, 0.5204, 0.9999], ["Si", 0.5196, 0.259, 0.0007], ["Si", 0.6971, 0.0296, 0.9953], ["Si", 0.5102, 0.7544, 0.9947], ["Si", 0.7284, 0.5507, 0.9978], ["N", 0.8455, 0.755, 0.5484], ["Si", 0.6942, 0.6903, 0.7367], ["Si", 0.4508, 0.8437, 0.8218], ["Al", 0.1707, 0.0078, 0.8099], ["N", 0.3343, 0.2755, 0.6566], ["N", 0.2827, 0.6205, 0.8494], ["N", 0.2068, 0.6153, 0.7608], ["Al", 0.473, 0.7601, 0.5821], ["N", 0.7513, 0.8349, 0.7294], ["N", 0.0291, 0.2157, 0.7481], ["Si", 0.9078, 0.8348, 0.7147], ["Si", 0.2929, 0.1508, 0.6894], ["N", 0.0051, 0.7605, 0.7509], ["Al", 0.1068, 0.1606, 0.492], ["N", 0.7673, 0.0832, 0.5296], ["N", 0.1577, 0.8925, 0.6397], ["N", 0.126, 0.1387, 0.6828], ["N", 0.117, 0.6246, 0.9855], ["Si", 0.218, 0.7639, 0.8598], ["N", 0.5926, 0.5248, 0.5522], ["Al", 0.7087, 0.3928, 0.5466], ["Al", 0.9876, 0.2627, 0.5806], ["N", 0.1475, 0.3937, 0.6959], ["N", 0.8913, 0.3432, 0.6806], ["N", 0.6558, 0.8702, 0.5288], ["N", 0.8768, 0.4101, 0.4387], ["Si", 0.3131, 0.8889, 0.651], ["N", 0.5064, 0.0445, 0.4688], ["Al", 0.1094, 0.8838, 0.931], ["N", 0.385, 0.5062, 0.6953], ["Si", 0.0641, 0.0644, 0.7292], ["N", 0.815, 0.3018, 0.5858], ["Al", 0.0917, 0.4886, 0.6535], ["Al", 0.3311, 0.0046, 0.572], ["N", 0.8511, 0.8679, 0.4541], ["Al", 0.1075, 0.0532, 0.6277], ["Si", 0.0386, 0.1585, 0.9299], ["Al", 0.585, 0.4872, 0.7011], ["Al", 0.9436, 0.6575, 0.8906], ["Al", 0.957, 0.7915, 0.808], ["N", 0.988, 0.0807, 0.4666], ["Al", 0.8736, 0.9042, 0.9321], ["Si", 0.7069, 0.017, 0.8152], ["N", 0.7306, 0.9328, 0.9559], ["Al", 0.1793, 0.7926, 0.7713], ["Si", 0.5483, 0.1907, 0.9243], ["Si", 0.0422, 0.2818, 0.7005], ["N", 0.5912, 0.2866, 0.5286], ["N", 0.5565, 0.9614, 0.8208], ["Si", 0.158, 0.5876, 0.5032], ["N", 0.4961, 0.2393, 0.8036], ["Si", 0.5014, 0.2251, 0.5638], ["N", 0.0766, 0.5045, 0.4682], ["N", 0.8634, 0.3451, 0.8792], ["N", 0.4085, 0.8966, 0.6086], ["N", 0.1051, 0.2498, 0.892], ["N", 0.7237, 0.0873, 0.6783], ["N", 0.1159, 0.7372, 0.8996], ["Al", 0.3315, 0.6212, 0.6512], ["Si", 0.8904, 0.6026, 0.5572], ["Al", 0.4633, 0.0897, 0.8422], ["N", 0.717, 0.6254, 0.7865], ["Al", 0.7967, 0.1219, 0.5816], ["N", 0.538, 0.6383, 0.74], ["N", 0.1735, 0.6096, 0.6242], ["N", 0.6231, 0.4351, 0.6443], ["N", 0.1781, 0.9713, 0.7507], ["Si", 0.7496, 0.2711, 0.8561], ["N", 0.4327, 0.6105, 0.6078], ["N", 0.4492, 0.0939, 0.5431], ["N", 0.4837, 0.3272, 0.9517], ["Si", 0.371, 0.0635, 0.4967], ["Al", 0.4018, 0.9284, 0.917], ["Si", 0.6409, 0.2627, 0.7754], ["Al", 0.2674, 0.5074, 0.8058], ["N", 0.2227, 0.7098, 0.4776], ["N", 0.2268, 0.1279, 0.5946], ["N", 0.9078, 0.8141, 0.6598], ["N", 0.8242, 0.9004, 0.8215], ["Al", 0.5015, 0.3594, 0.847], ["Al", 0.3323, 0.9158, 0.7294], ["Al", 0.8593, 0.9935, 0.6482], ["N", 0.7239, 0.3552, 0.8104], ["N", 0.6349, 0.3359, 0.7273], ["Al", 0.415, 0.5057, 0.5602], ["N", 0.1134, 0.125, 0.9776], ["N", 0.9877, 0.0148, 0.9063], ["N", 0.3479, 0.8598, 0.8636], ["N", 0.656, 0.735, 0.6102], ["Al", 0.1447, 0.5863, 0.9298], ["Al", 0.0708, 0.7457, 0.6488], ["N", 0.5075, 0.8181, 0.9442], ["N", 0.7532, 0.4734, 0.9527], ["N", 0.2654, 0.1648, 0.4747], ["N", 0.5937, 0.4878, 0.4642], ["Al", 0.599, 0.5723, 0.6068], ["N", 0.3782, 0.8455, 0.444], ["N", 0.9301, 0.992, 0.7161], ["Si", 0.3017, 0.374, 0.6999], ["Al", 0.7551, 0.01, 0.7289], ["Al", 0.965, 0.4102, 0.4976], ["Si", 0.7808, 0.8108, 0.5018], ["Si", 0.6681, 0.7919, 0.9422], ["N", 0.5399, 0.7102, 0.8344], ["N", 0.0015, 0.2616, 0.5219], ["Si", 0.3411, 0.2321, 0.7855], ["N", 0.8566, 0.5626, 0.6095], ["N", 0.4921, 0.5245, 0.9003], ["N", 0.9529, 0.1049, 0.612], ["Al", 0.7492, 0.7477, 0.8444], ["N", 0.9415, 0.258, 0.9566], ["N", 0.6105, 0.1506, 0.9737], ["N", 0.7828, 0.758, 0.9031], ["Al", 0.368, 0.6627, 0.7318], ["N", 0.1244, 0.3746, 0.6028], ["Al", 0.5757, 0.3014, 0.4737], ["Si", 0.3411, 0.8055, 0.497], ["N", 0.4704, 0.0811, 0.8993], ["N", 0.2928, 0.9399, 0.5192], ["N", 0.0431, 0.1122, 0.819], ["Al", 0.6131, 0.0336, 0.5154], ["Si", 0.1559, 0.5252, 0.5777], ["N", 0.7184, 0.6893, 0.4721], ["Si", 0.7258, 0.8368, 0.5757], ["N", 0.0139, 0.501, 0.9052], ["N", 0.8305, 0.4931, 0.5203], ["N", 0.4586, 0.4999, 0.8128], ["Al", 0.8002, 0.4089, 0.6282], ["N", 0.7007, 0.1104, 0.7697], ["Si", 0.0586, 0.2621, 0.7997], ["Al", 0.9218, 0.0461, 0.8523], ["Al", 0.7426, 0.2494, 0.695], ["Si", 0.0138, 0.3659, 0.8703], ["N", 0.6206, 0.2946, 0.8877], ["N", 0.3291, 0.7663, 0.6867], ["N", 0.26, 0.52, 0.5382], ["N", 0.0455, 0.587, 0.5464], ["N", 0.7429, 0.5973, 0.6959], ["Al", 0.6161, 0.4325, 0.925], ["N", 0.3036, 0.1123, 0.8206], ["N", 0.3588, 0.3372, 0.8773], ["N", 0.1235, 0.8391, 0.823], ["Al", 0.8866, 0.398, 0.9331], ["N", 0.9844, 0.8315, 0.9646], ["Si", 0.4381, 0.6005, 0.8583], ["N", 0.4292, 0.334, 0.4411], ["Al", 0.8543, 0.1597, 0.4921], ["N", 0.7665, 0.1161, 0.8514], ["N", 0.2698, 0.4852, 0.949], ["N", 0.9502, 0.4998, 0.7598], ["N", 0.4448, 0.7205, 0.525], ["N", 0.2588, 0.9432, 0.9482], ["Al", 0.881, 0.5021, 0.7083], ["N", 0.7372, 0.9678, 0.6069], ["N", 0.0188, 0.6037, 0.688], ["Si", 0.5623, 0.6053, 0.7923], ["Al", 0.4963, 0.3198, 0.6338], ["Al", 0.7619, 0.5199, 0.4669], ["N", 0.8992, 0.6523, 0.8361], ["N", 0.6477, 0.6791, 0.9819], ["Al", 0.7925, 0.6878, 0.6454], ["Si", 0.3798, 0.4167, 0.9215], ["N", 0.3305, 0.2419, 0.7321], ["N", 0.7272, 0.2317, 0.4604], ["N", 0.3623, 0.013, 0.6843], ["Al", 0.2399, 0.2405, 0.8593], ["N", 0.2203, 0.3332, 0.8035], ["Si", 0.0546, 0.6041, 0.7411], ["Si", 0.2621, 0.2767, 0.6053], ["N", 0.5642, 0.1827, 0.6112], ["Al", 0.8385, 0.5117, 0.803], ["Al", 0.6118, 0.0443, 0.6357], ["N", 0.3664, 0.8157, 0.774], ["Al", 0.5732, 0.6242, 0.5043], ["N", 0.3957, 0.3396, 0.583]]}, "definitions": "The barrier for holes is the channel's valence edge less the insulator's, and that for electrons is the insulator's conduction edge less the channel's. By our own rule, the glass's valence edge passes over one filled level for every 20 anions, which in oxides usually puts it 0.2 to 0.7 eV under the highest, and with nitrogen can put it further. Its conduction edge passes over up to as many empty levels that are spread over fewer than ten atoms.", "run_times": ["r²SCAN and HSE06 on the channel's crystal in our DFT code (8 atoms): 26 s on 16 vCPUs (Intel Xeon).", "melt, quench and vibrations of the glass with PET-MAD, 6 runs (143 atoms): 4,135 to 4,321 s each on 4 vCPUs (AMD EPYC).", "r²SCAN relaxation of the glass in our DFT code, 6 runs (143 atoms): 68 to 460 s each on 16 vCPUs (AMD EPYC).", "levels of the glass in our DFT code, once with HSE06 and twice with dielectric-dependent PBE0, 6 runs (143 atoms): 167 to 442 s each on 16 vCPUs (AMD EPYC, Intel Xeon).", "melt and quench of the insulator on the channel with PET-MAD, 10 runs (263 atoms): 543 to 1,493 s each on 16 vCPUs (AMD EPYC, Intel Xeon).", "r²SCAN relaxation of the stack in our DFT code, 10 runs (263 atoms): 95 to 494 s each on 16 vCPUs (AMD EPYC, Intel Xeon)."]}